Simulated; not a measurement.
{"formula": "MgZnPtO4", "space_group": "Imma", "property": "band gap under pressure", "method": {"name": "r²SCAN, from cells of slightly less and more volume with the shape and atoms relaxed, at 0 K", "program": "dft", "known_error": "In our tests of r²SCAN on nine mostly stiff crystals without moments, the gap's dE/d ln V was on average 1.0 eV from the measured one and its dE/dP 7 meV per GPa, though a soft crystal's error per GPa can be many times that."}, "notes": ["The slopes leave out spin–orbit coupling, which can change them.", "The remaining notes are on the crystal's structure and ground state.", "The gap of an oxide of Zn, Cd, In or tetravalent Sn in r²SCAN is often half the real one."], "structure": {"cell": {"a": 5.913, "b": 6.125, "c": 8.488}, "sites": [["Mg", "4c", 0.25, 0.25, 0.25], ["Zn", "4e", 0, 0.25, 0.6479], ["Pt", "4a", 0, 0, 0], ["O", "8h", 0, 0.0215, 0.2384], ["O", "8i", 0.2263, 0.25, 0.0025]], "relaxed_in": "r²SCAN", "starting_structure": "a calculated one from the Alexandria database"}, "values": {"gap_slope_with_pressure_meV_per_GPa": 11.2, "gap_slope_with_log_volume_eV": -1.79, "least_direct_gap_slope_with_log_volume_eV": -1.79, "hydrostatic_bulk_modulus_GPa": 160}, "ground_state": {"method": "r²SCAN", "program": "dft", "energy_above_hull_meV_per_atom": 0, "band_gap_eV": 1.36, "band_gap_with_spin_orbit_eV": 1.43, "magnetic_order": "none"}, "notes_on_the_results": {"notes": ["With 2% less and more volume (steps of 0.02 in ln V), and the shape and atoms relaxed, the pressure changes by +3.36 and −3.04 GPa, which is a bulk modulus of 160 GPa. Each 1% of volume changes a by 0.41%, b by 0.20% and c by 0.39%.", "The r²SCAN gap changes by +37 meV when squeezed and by −34 meV when stretched, so dE/d ln V is −1.79 eV and dE/dP is 11.2 meV per GPa.", "The gap stays direct, so the least direct gap has nearly the same slope."]}, "run_times": {"this_property": ["r²SCAN relaxation in a fixed cell, 6 runs (14 atoms, 288 k-points): from 7 s (3 steps) to 15 s (4 steps) on 16 vCPUs (AMD EPYC), summing to 67 s.", "r²SCAN single point with band energies, 3 runs (14 atoms, 4×4×4 k-mesh, bands at 55 k-points): 13 to 15 s each on 4 vCPUs (AMD EPYC), summing to 42 s.", "Together these used 21 vCPU-minutes."]}}